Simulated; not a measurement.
{"formula": "BaFeF4", "space_group": "Cmc2_1", "property": "relaxed structure and ground state", "method": {"name": "B3LYP", "program": "dft", "in_general": "The crystal is relaxed with density functional theory in a plane-wave PAW code, using B3LYP, a hybrid functional that was fitted to molecules, with a fifth of exact exchange, with spin. DFT starts from a learned potential's guess (PET-MAD or PET-OMat) where that lies near the starting structure, and from the starting structure too where the guess goes far. A few collinear magnetic orders are tried wherever a moment survives, and the relaxation keeps the starting symmetry unless such an order lowers it. All this is at 0 K, for perfectly ordered crystals, without zero-point energy, spin–orbit coupling, a Hubbard U or long-range dispersion forces. Here r²SCAN relaxes each crystal first and searches its magnetic orders. B3LYP then relaxes it again on a coarser k-mesh, and its energy is corrected to the usual mesh by the change that r²SCAN shows between the two. In HSE06, where we tested it, that leaves an error of about 2 meV per atom in an insulator, and up to 20 in a metal. Where both functionals give a crystal no moments and a gap of over 0.15 eV, and r²SCAN shows that the coarser mesh displaces its structure, that is corrected in the same way."}, "structure": {"cell": {"a": 4.297, "b": 15.175, "c": 5.887}, "sites": [["Ba", "4a", 0, 0.154, 0], ["Fe", "4a", 0, 0.4147, 0.0407], ["F", "4a", 0, 0.084, 0.5561], ["F", "4a", 0, 0.3043, 0.2349], ["F", "4a", 0, 0.3299, 0.7653], ["F", "4a", 0, 0.4687, 0.3916]], "relaxed_in": "B3LYP", "starting_structure": "a measured one from the Crystallography Open Database", "before_relaxation": {"space_group": "Cmc2_1", "cell": {"a": 4.24, "b": 14.873, "c": 5.834}, "sites": [["Ba", "4a", 0, 0.1508, 0], ["Fe", "4a", 0, 0.4135, 0.0412], ["F", "4a", 0, 0.0799, 0.5474], ["F", "4a", 0, 0.3011, 0.239], ["F", "4a", 0, 0.331, 0.7636], ["F", "4a", 0, 0.4689, 0.3755]]}}, "values": {"volume_Å3_per_atom": 16.0, "density_g_per_cm3": 4.66, "formation_energy_eV_per_atom": -3.441, "band_gap_eV": 4.1, "least_direct_gap_eV": 4.1, "magnetic_order": "antiferromagnetic", "net_spin_moment_μB_per_formula_unit": 0.0, "largest_atomic_spin_moment_μB": 3.4}, "measured": ["Measured at an unlisted temperature: a = 4.240 Å, b = 14.873 Å and c = 5.834 Å (Averdunk and Hoppe, Zeitschrift für anorganische und allgemeine Chemie 559, 111, 1988; COD 1539611). The relaxed volume is 4.3% larger. In the measured cell, the relaxed fractional coordinates put every atom within 0.08 Å of its measured place."], "notes_on_the_results": {"notes": ["Relaxed BaFeF₄: space group Cmc2_1, 12 atoms in the primitive cell, 16.00 Å³ per atom, 4.66 g/cm³", "Neighbours: Ba has 10 F (9 at 2.67 to 3.01 and 1 at 3.44 Å) [1 more F at 3.63 Å]. Fe has 6 F at 1.98 to 2.22 Å [FeF₆ octahedron, uneven bonds, angles 77 to 102°]. F1 has 2 Fe at 2.15 Å (175° apart) and 2 Ba at 2.82 and 3.44 Å. F2 has 1 Fe at 2.03 Å and 3 Ba (1 at 2.67 and 2 at 2.73 Å). F3 has 1 Fe at 2.07 Å and 3 Ba (2 at 2.67 and 1 at 3.01 Å). F4 has 2 Fe at 1.98 and 2.22 Å (138° apart) and 2 Ba at 2.91 Å. The shortest Ba–Fe distance is 3.61 Å and Fe–Fe 3.92 Å.", "Formation energy: −3.441 eV per atom, from bcc Ba (space group Im-3m), ferromagnetic bcc Fe (space group Im-3m) and F₂ molecules.", "Magnetism: antiferromagnetic, with no net moment. Spins are opposed in all of the Fe–Fe pairs at 3.92 Å and in all at 4.30 Å. The spins form alternating (112) layers, 2.4 Å apart. The pairs that F bridges at over 140° are Fe–F–Fe at 4.30 Å (175°), all opposed. The moments within atomic spheres, whose radii are about 0.4 of each atom's shortest bond and so grow with it, are Fe ±3.40, F2 ±0.04, F3 ±0.04 μB. r²SCAN searched the magnetic orders from nine collinear starts, and its best with opposed spins was then relaxed in B3LYP, as were parallel spins. In B3LYP it lies 23 meV per Fe below them. In r²SCAN itself, the best order with opposed spins lies 31 meV per Fe below parallel spins.", "r²SCAN had relaxed the crystal to 15.12 Å³ per atom.", "Band gap (B3LYP): 4.10 eV, direct. That is in the zone of the magnetic cell, which is twice as large as the crystal's primitive cell and folds its bands. On this structure r²SCAN's gap is 1.37 eV, and direct."]}, "run_times": {"this_calculation": ["r²SCAN single point, 15 runs: from 5 s (12 atoms, 36 k-points, light settings) to 39 s (12 atoms, 216 k-points, spin-polarised) on 4 vCPUs (AMD EPYC), summing to 5.6 min.", "r²SCAN single point, 3 runs (24 atoms, spin-polarised): from 11 s (18 k-points, light settings) to 32 s (120 k-points) on 16 vCPUs, summing to 68 s.", "r²SCAN relaxation (12 atoms, 135 k-points, spin-polarised, 8 steps): 80 s on 16 vCPUs (Intel Xeon).", "B3LYP single point, 2 runs (spin-polarised): 63 s (12 atoms, 48 k-points) and 1.9 min (24 atoms, 24 k-points) on 16 vCPUs (AMD EPYC).", "PBEsol+U single point, 4 runs (spin-polarised): from 7 s (24 atoms, 8 k-points) to 10 s (12 atoms, 36 k-points) on 4 vCPUs (AMD EPYC), summing to 35 s.", "PBEsol+U search for the lowest filling of the orbitals, 2 runs (spin-polarised, light settings): 25 s (24 atoms, 8 k-points) and 35 s (12 atoms, 36 k-points) on 4 vCPUs (AMD EPYC).", "B3LYP single point, 2 runs (spin-polarised): 1.7 min (12 atoms, 48 k-points) and 9.3 min (24 atoms, 24 k-points) on 16 vCPUs.", "B3LYP relaxation, 2 runs (spin-polarised, 7 steps): 2.3 min (12 atoms, 48 k-points) and 7.1 min (24 atoms, 24 k-points) on 16 vCPUs.", "r²SCAN single point with band energies, 2 runs (24 atoms, 120 k-points, spin-polarised): 43 s (bands at 24 k-points) and 64 s (bands at 86 k-points) on 16 vCPUs (AMD EPYC).", "B3LYP single point with band energies (24 atoms, 24 k-points, bands at 2 k-points, spin-polarised): 2.2 min on 16 vCPUs (Intel Xeon).", "Together these used 8.4 vCPU-hours."]}}